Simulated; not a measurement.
{"formula": "MgBeS2", "space_group": "I-42d", "property": "point defect", "of": {"defect": "Mg on Be's site"}, "method": {"name": "DD-RSH-CAM supercell at one k-point, with the atoms held where r²SCAN left them after a search in PBEsol, and corrected for its size", "program": "VASP 6.6.1, with our DFT code for the band gap and the permittivities, and pydefect 0.10.1 for the correction", "known_error": "This sort of defect wasn't checked systematically, but donors' levels deeper than 0.1 eV were 0.4 eV from measured ones on average, and anion vacancies' 0.2 eV."}, "notes": ["Charges from +2 to −2 were calculated, in a supercell of 48 atoms whose images lie 9.9 Å apart. There, at one mean-value k-point, away from Γ, VASP relaxed 15 defect structures with PBEsol, and then, with r²SCAN, the best at each charge that the defect held. A relaxation stops, often at its first step in the second functional, once it is predicted to gain under 4 meV more in the first or 8 meV in the second, and that gain is counted. One that runs out of steps may have up to 50 meV left. The size correction (after Kumagai and Oba) uses a static permittivity of 7.1 to 7.4 by axis.", "An electron that might trap itself beside it wasn't sought. This Mg has no valence electron left to give once the defect's charge is 0, so at +2 the further holes are on the host's atoms. Only the nearest neighbours are listed, so longer bonds may be left out.", "The remaining notes are on the crystal's structure and ground state.", "The gap in r²SCAN is typically 20 to 30% too narrow, by our tests."], "caution": "Some of these results are doubtful; see the notes after them.", "values": {"host_band_gap_eV": 5.0, "stable_charges": [2, 0], "transition_levels": [{"charges": "+2/0", "above_valence_band_eV": 0.18, "below_conduction_band_eV": 4.82}]}, "structure": {"cell": {"a": 5.361, "c": 10.105}, "sites": [["Mg", "4a", 0, 0, 0], ["Be", "4b", 0, 0, 0.5], ["S", "8d", 0.2986, 0.25, 0.125]], "relaxed_in": "r²SCAN", "starting_structure": "a calculated one from the Alexandria database"}, "ground_state": {"method": "r²SCAN", "program": "our DFT code", "energy_above_hull_meV_per_atom": 63, "magnetic_order": "none"}, "notes_on_the_results": {"notes": ["VASP then ran DD-RSH-CAM on three of the defect's structures and on the perfect cell, with the atoms held. Those are the states that were stable in r²SCAN or might become so, and the hybrid hasn't tested any other charge. The valence-band top is the perfect cell's highest level, moved by r²SCAN's step from its k-point to the true top, and the gap of 5.0 eV is DD-RSH-CAM's by our DFT code. DD-RSH-CAM's share of exact exchange falls from 100% at short range to 23% at long range, which is the inverse of the crystal's electronic permittivity, and is half way between at 0.4 Å.", "As the Fermi level rises through the gap, the defect's charge goes from +2 to 0. (+2/0) lies 0.18 eV above the valence-band top and 4.82 eV below the conduction-band bottom. It takes more than one electron at once (negative U), and there the charge +1 lies 0.13 eV higher. No negative state was found to be stable in the gap.", "Counting from the valence-band top, the study from r²SCAN's energies, in HSE06's gap of 4.2 eV, has (+1/0) at 0.03 eV. That puts (+1/0) 4.15 eV below HSE06's conduction-band bottom. That study's energy at a charge of +1 isn't plain r²SCAN's, whose self-interaction tends to spread a carrier. The trapped hole's energy is taken from its orbital, as calculated in the same structure without that carrier.", "At a charge of 0, it has 4 S at 2.36 Å, where Be had 4 S at 2.13 Å. At a charge of +2, it has 4 S at 2.27 to 2.44 Å, where Be had 4 S at 2.13 Å, and lies 0.5 Å off the site, and 2 S atoms have moved 0.8 Å off their sites, and two S have formed a bond of 2.14 Å.", "That near the valence-band top, and at so high a charge, (+2/0) may not lie in the gap at all, given the error of the correction for the cell's size."]}, "run_times": {"this_property": ["Our DFT code, r²SCAN DFPT permittivity and Born charges with their ground state (8 atoms, 75 k-points, further k-points of its own for the field's response): 11 s on 4 vCPUs (AMD EPYC).", "Our DFT code, RPA@r²SCAN dielectric matrix at one q-point with its ground state (8 atoms, 4 k-points, 1,303 empty bands, 150 eV screening cutoff): 19 s on 16 vCPUs (AMD EPYC).", "Our DFT code, DD-RSH-CAM single point (8 atoms, 32 k-points): 15 s on 16 vCPUs (AMD EPYC).", "Our DFT code, r²SCAN single point (8 atoms, 75 k-points): 3 s on 4 vCPUs (Intel Xeon 6975P-C).", "Our DFT code, HSE06 single point (8 atoms, 32 k-points): 5 s on 16 vCPUs (AMD EPYC).", "Our DFT code, r²SCAN single point with band energies (8 atoms, 147 k-points, bands at 4 k-points): 3 s on 4 vCPUs (Intel Xeon 6975P-C).", "Our DFT code, r²SCAN DFPT Γ-point phonons, permittivity and Born charges with their ground state (8 atoms, 75 k-points, further k-points of its own for the field's response): 24 s on 4 vCPUs (AMD EPYC).", "pydefect, finite-size charge corrections, 19 runs: 2 to 3 s each on 4 vCPUs (AMD EPYC), summing to 42 s.", "Its runs, timed or not, include those on the perfect crystal, and the semilocal search for the defect's structures."]}}